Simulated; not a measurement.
{"formula": "CoZrF6", "space_group": "R-3", "property": "surface energy and band edges", "of": {"face": "(0 1 -1 2)", "termination": "half a plane of F, with 2 F at 1.59 Å and CoZr at 1.95 Å beneath it as cut"}, "method": {"name": "r²SCAN+U (U = 2.3 eV on Co) on a slab, with HSE06 for the band edges that are marked so", "program": "dft", "known_error": "Magnets with a gap are untested, and on ten faces of other crystals ionisation energies were on average 0.8 eV too low in r²SCAN and 0.4 eV off in HSE06, and up to 1.7 and 1.1 too low. No slab in those tests had a U."}, "notes": ["The slab was started in the crystal's magnetic order, and no other was tried at the face.", "The band edges are the crystal's own, and leave out the face's states in the gap.", "The moments are sizes, for each element's outermost atoms, however deep those lie. Each is within a sphere whose radius is about 0.4 of its atom's shortest bond, so a change in that bond at the face changes the value by that alone.", "The cut leaves half of one plane on each side, and a face that ends in a whole plane can have very different values.", "The cut breaks 6.5 Co–F (2.03 Å) bonds per nm², for the two new faces together.", "In the slab's middle, the orbitals that have a U started from the crystal's own filling. Near its faces they went on from a thinner slab's, which had started from that too. The free atoms were slightly shaken. The outer ions' other fillings weren't searched, and one may lie lower.", "The slab is bare and stoichiometric. A learned potential (PET-OMat) chose its cut and starting positions, from which r²SCAN+U relaxed it, with its middle held. A reconstruction may have been missed.", "The remaining notes are on the crystal's structure and ground state.", "In our tests on five chlorides and bromides, the gap in r²SCAN with a U was up to 1.5 eV too narrow. We have tested no fluoride, whose gap may be several eV too narrow.", "r²SCAN+U can choose the wrong magnetic order, or give one to a crystal that really has none."], "caution": "Some of these results are doubtful; see the notes after them.", "values": {"surface_energy_J_per_m2": 0.39, "ionisation_energy_eV": 8.09, "electron_affinity_eV": 4.09, "ionisation_energy_hse06_eV": 8.63, "electron_affinity_hse06_eV": 3.52, "gap_at_face_eV": 3.69, "empty_surface_states_below_conduction_bottom_eV": 0.31, "tensile_surface_stress_averaged_over_directions_N_per_m": 0.1, "outer_atoms_move_out_from_slab_middle_A": {"F": 0.01}, "moment_within_spheres_of_topmost_atoms_μB": {"Co": 2.61}, "their_moment_within_spheres_in_the_crystal_μB": {"Co": 2.66}}, "structure": {"cell": {"a": 5.481, "c": 13.91}, "sites": [["Co", "3a", 0, 0, 0], ["Zr", "3b", 0, 0, 0.5], ["F", "18f", -0.0029, 0.4075, 0.7498]], "relaxed_in": "r²SCAN+U (U = 2.3 eV on Co)", "starting_structure": "a measured one from the Crystallography Open Database", "slab": {"atoms": 80, "thickness_A": 19.6, "surface_cell": {"a": 5.61, "b": 10.96, "gamma": 90.0}}}, "ground_state": {"method": "r²SCAN+U", "program": "dft", "energy_above_hull_meV_per_atom": 21, "magnetic_order": "antiferromagnetic"}, "notes_on_the_results": {"notes": ["In HSE06 the crystal and the slab may have their open shells in different states, so its band edges are less sure."]}, "run_times": {"this_property": ["The learned potential PET-OMat, first guess at the structure, which DFT may not use (16 atoms): 10 s on 4 vCPUs (AMD EPYC).", "The learned potential PET-OMat, screening and relaxations of candidate slabs, 4 runs: from 77 s (at most 96 atoms, 1 face) to 12 min (at most 96 atoms, 12 faces) on 16 vCPUs, summing to 21 min.", "r²SCAN+U relaxation in a fixed cell, 8 runs (spin-polarised): from 24 s (16 atoms, 56 k-points, 5 steps) to 7.3 min (64 atoms, 4 k-points, cell with vacuum, 12 steps) on 16 vCPUs (AMD EPYC), summing to 22 min.", "r²SCAN+U single point, 10 runs (spin-polarised): from 8 s (16 atoms, 56 k-points) to 3.1 min (96 atoms, 9 k-points, cell with vacuum) on 16 vCPUs (AMD EPYC), summing to 10 min.", "r²SCAN+U single point with band energies, 2 runs (spin-polarised, cell with vacuum): 4.2 min (80 atoms, 8 k-points, bands at 22 k-points) and 6.5 min (96 atoms, 9 k-points, bands at 14 k-points) on 16 vCPUs (AMD EPYC).", "r²SCAN+U single point with band energies, 2 runs (16 atoms, bands at 1 k-point, spin-polarised): 17 s (24 k-points) and 19 s (32 k-points) on 4 vCPUs (AMD EPYC).", "HSE06 single point with band energies (16 atoms, 24 k-points, bands at 1 k-point, spin-polarised): 42 s on 16 vCPUs (AMD EPYC).", "HSE06 single point (48 atoms, 6 k-points, spin-polarised, cell with vacuum): 1.9 h on 16 vCPUs (AMD EPYC).", "HSE06 single point (64 atoms, 4 k-points, spin-polarised, cell with vacuum): 2.5 h on 32 vCPUs (AMD EPYC).", "Together these used 126 vCPU-hours.", "These runs were for 3 cuts of its faces together."]}}